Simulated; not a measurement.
{"film": "amorphous InGaZnO₄ (cooled at 3 K/ps)", "defect": "one added Cl", "series": "Added Cl atoms in amorphous InGaZnO₄ (cooled at 3 K/ps), from site to site", "method": "Plane-wave PAW DFT in our DFT code, at the one k-point (¼, ¼, ¼) and at the film's own fixed lattice. r²SCAN found the structures, with the middle of a smooth cutoff at 330 eV in the searches and then at 540 eV. HSE06, DD-PBE0 and HISS are single points at those structures, at 510 eV. DD-PBE0 has 1/ε∞ = 0.275 of exact exchange, by the film's calculated ε∞, and HISS is a double range-separated hybrid. An even number of electrons was relaxed without spin, and then tested for a lower magnetic state in r²SCAN, but not in the hybrids. \"HSE06, relaxed\" is no single point, but has each structure converged again in HSE06. At each charge DFT relaxed starting structures about the site. Where a first round of those gave a form of the wanted sort, with an even number of electrons, a learned potential proposed more. The lowest form of that sort was taken, which needn't be the lowest in the cell. Where hops were searched, it then settled, step by step, into any lower minimum that it reaches with its charge kept, either over less than 0.2 eV or, if that minimum is no hop away, by a way no higher than its lowest hop. The film wasn't annealed about it. Only the ion Cl⁻ was searched, between the film's atoms or in the place of an O that it pushes out. The first starts lay within about 3.5 Å of the chosen O, and were followed wherever they relaxed to. A formation energy has the Fermi level at the same method's conduction edge, counts Cl from ½Cl₂ at rest, and has Kumagai and Oba's correction for a charge's images. The edges are from a 2×2×2 mesh through Γ. Electrons that spread over more than a quarter of the atoms are the band's, and give no value. Atoms' charges and spins, lengths and harmonic wavenumbers are r²SCAN's, the last with all but the defect's own atoms held. A free energy adds the ideal gases, those atoms' modes and an O₂'s spin states, less the chosen O's three modes for each O of the film that those atoms include or replace, and no other change in the film's vibrations or edges. To see whether the glass itself had relaxed, each of r²SCAN's forms was undone and relaxed, which can miss a gain. A form one hop away wasn't, and may include one. It's the end of a hop that was recorded, and others may end lower. In, Ga and Zn count as bonded to O, F or N within 2.65, 2.35 and 2.5 Å, and to Cl within 0.35 more. Two anions are bonded within 2.1 Å, or 2.3 with Cl. A metal's count of O leaves out an added O₂. Its bond to O is broken or made if it passes that length by 0.15 Å on both sides. Coordinates are in Å from the middle of the defect's anions, or from the O that has most of a lone hole, as are a form's distances to the chosen site and to other forms. The film's change leaves out any atom that is added or taken out, with its bonds.", "film's_making": "The film is modelled by 8 cubic, periodic and stoichiometric cells of 168 atoms, with no surface and no hydrogen of their own. A learned potential cooled each from a melt, at 3 K/ps from 1,900 to 700 K, at no pressure. r²SCAN relaxed the cells to zero pressure, though a cube keeps a shear stress of about 1 GPa, and aged them: it put a vacancy (neutral, and +2) or a proton at each O, or a hydride beside each metal atom, relaxed, undid that and relaxed again, and kept any form that was over 0.04 eV lower with no O–O or metal–metal bond. A wider search can still find lower ones. A sputtered or ALD film isn't made so, and its structure may differ.", "known_errors": "At 30 sites of ten such defects in three compositions, r²SCAN's search was repeated with up to twice the starts and other random shakes. Of their 55 forms, 51 kept their energy within 0.05 eV. The other four differed by 0.3 to 0.5 eV (20 to 35% of r²SCAN's mean gap), two each way, so a search can miss a lower form. In cells four times as large, relaxed again in r²SCAN at the lower cutoff and with no new search, 55 formation energies moved by 0.13 eV, and 39 levels by 0.12 (root mean squares; both about 9% of that gap). Those of charged added O, of two holes and of two trapped electrons moved by up to 0.5. At the same structures, 16 r²SCAN levels differed in VASP by 0.04 eV, and 47 formation energies by 0.08 (root mean squares; 3 and 6% of that gap).", "lab_check": "No energy or level of this defect in an amorphous film was compared with a measurement, so those and their trends with composition are unchecked. In crystals, the enthalpies of making ZnCl₂, GaCl₃ and InCl₃ from their metals' oxides and Cl₂, with O₂ given off, were compared with measured ones, at 298 K and with r²SCAN's harmonic modes. HSE06's were 0.06 eV off for each Cl (a root mean square; 25% of these small enthalpies), within our bar of 0.2 eV, r²SCAN's 28%, DD-PBE0's 24% and HISS's 9%. HSE06's changes between metals were off by 12% of the measured changes, within our bar of 50%. None has dispersion, which would lower these open crystals, so errors may cancel there. HSE06's gap of amorphous InGaZnO₄ is 21% under measured ones, and DD-PBE0's and HISS's are 8 to 9% over.", "cell": {"atoms": "In24 Ga24 Zn24 O96", "side_Å": 12.9, "film's_density_g/cm³": 5.88}, "site": "cell 6, site 88, an O that was chosen at random, apart from its cell's others", "cell's_gap_eV": {"r²SCAN": 1.44, "HSE06": 2.57, "DD-PBE0": 3.51, "HISS": 3.5, "HSE06, relaxed": 2.64}, "calculated_static_permittivity_in_the_correction": 12.8, "charges": [{"charge": "−1", "starting_structures": "45", "it_is": "a chloride ion", "its_anions": [{"atom": "Cl", "its_metals_(and_how_many_O_each_has)": "Ga at 2.56 Å (4 O), Zn at 2.78 Å (5 O), Zn at 2.79 Å (4 O)", "Bader_charge_e": -0.71}], "from_the_chosen_site_Å": 5.49, "film's_change": {"furthest_move": "O by 1.03 Å", "move_over_0.5_Å": "1 O", "bonds_made": "1 Zn–O"}, "atoms_within_3.5_Å_xyz": "Cl 0.00 0.00 0.00; Ga -2.29 -0.49 -1.02; O -1.53 1.03 -2.07; Zn -1.88 -0.01 2.05; Zn -1.59 2.24 -0.50; O 1.88 -1.27 1.80; Ga 0.14 0.78 -2.86; O -2.47 -1.59 0.53; Zn 2.41 1.64 -0.65; Zn 0.11 -2.38 1.82; O 2.32 1.69 1.27; O -2.68 1.45 1.08; O 1.31 -2.75 -1.13; In 2.74 -1.75 -0.04; O -1.73 -1.97 -2.07; O -0.61 -1.09 3.12; O 1.47 1.96 -2.33; O 3.23 -0.16 -1.32", "its_own_atoms'_wavenumbers_cm⁻¹": [241, 151, 120], "formation_energy_eV": {"r²SCAN": -0.78, "HSE06": -0.63, "DD-PBE0": -1.07, "HISS": -1.11, "HSE06, relaxed": -0.67}, "of_which_the_images'_correction_in_r²SCAN_eV": 0.11, "to_add_for_a_free_energy_eV": {"against": "1 bar of Cl₂", "100 °C": 0.33}}], "note_on_the_runs": "A run of rough relaxations has up to four, with the time of all and the steps of the longest.", "run_times": ["rough r²SCAN relaxations of a search, in our DFT code, 13 runs (168 to 169 atoms): 213 to 2,472 s each on 4 vCPUs (AMD EPYC, Intel Xeon).", "relaxations with a learned potential, and not DFT (169 atoms): 6 s on one shared H100.", "r²SCAN relaxation and single point, in our DFT code, 2 runs (168 to 169 atoms): 199 to 549 s each on 8 vCPUs (AMD EPYC, Intel Xeon).", "single points in HSE06, DD-PBE0, HISS, with the search for lower states, in our DFT code (169 atoms): 42 s on one H100.", "HSE06 relaxation and single point, in our DFT code (169 atoms): 29 s on one H100.", "r²SCAN force constants by finite differences, in our DFT code, 2 runs (168 to 169 atoms): 212 to 371 s each on 8 vCPUs (AMD EPYC, Intel Xeon).", "the molecule Cl₂ in each method, with its modes, in our DFT code (2 atoms): 314 s on 8 vCPUs (Intel Xeon).", "rough r²SCAN relaxations of a search, in our DFT code (168 atoms): 52 s on 8 vCPUs (AMD EPYC).", "single points in HSE06, DD-PBE0, HISS, with the search for lower states, in our DFT code (168 atoms): 43 s on one H200.", "HSE06 relaxation and single point, in our DFT code (168 atoms): 27 s on one H200.", "single points in r²SCAN, HSE06, DD-PBE0, HISS, with the search for lower states, in our DFT code (168 atoms): 142 s on one H200.", "single points in HSE06, with the search for lower states, in our DFT code (168 atoms): 34 s on one H200."]}